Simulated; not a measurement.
{"property": "charge levels of a point defect", "host": "cuprite Cu₂O", "formula": "Cu2O", "space_group": "Pn-3m", "defect": "Mg on a site of Cu", "symbol": "Mg_Cu", "method": "The defects' values and the gaps are calculated by DFT, and not measured. The main ones are the hybrid HSE06's, with r²SCAN's beside them where those were obtained. The program is the DFT code, a plane-wave PAW code, at 420 eV, with one mean-value k-point in each supercell. In every functional the cell is held at r²SCAN's lattice, and the host's sites and the distances between them are r²SCAN's. At each charge r²SCAN relaxed many starts in the small cell (sites, bonds made or broken, spins and random moves), and the best of those in the main cell. HSE06 then relaxed the best few at the charges that might be stable, with further starts where a carrier might settle on one atom. Charged cells have Kumagai and Oba's correction (Phys. Rev. B 89, 195205), by our own code, with the static permittivity. Band edges are the perfect crystal's in the same functional, a hybrid's from a coarse mesh plus r²SCAN's change to a fine one, and they aren't shifted to the measured gap. As a check of the size, r²SCAN's lowest structures were relaxed again in the large cell. There is no spin–orbit coupling, dispersion term or vibrational energy. Each run's spin is collinear and fixed. Open shells with no net spin were tried only on dangling bonds in a covalent crystal, or where some moments had turned over by themselves. Holes on separate anions were mostly tried only with parallel spins, so their net spin is undecided.", "known_error": "Against 60 measured levels of pairs, most of them in Si and none a deep one in an oxide, this method's HSE06 missed by 0.09 eV on average and by at most 0.42, so close levels or spins may be in the wrong order, and 14 of the 60 came out metastable or at or beyond a band's edge. Against 18 measured binding energies HSE06 missed by 0.21 eV on average and by at most 0.74, nearly always binding too strongly. Other functionals' values weren't checked against measurements. Levels in wide-gap oxides and nitrides are probably less sure, since they move with the share of exact exchange. The large cell moved about 95% of r²SCAN's levels and bindings by 0.09 eV or less, though it tends to move a layered host's further. Searching 61 defects again, with three times the random moves, found a lower state in HSE06 for 5 of them, by 0.2 to 0.5 eV, and at 7 of 183 stable charges.", "definitions": "Each charge has the lowest sites, shape and spin that were found for it, so a level may join states on unlike sites. Levels are thermodynamic. Stable charges, structures and unlabelled values are HSE06's. A level at or just beyond an edge is of a localised state, and may lie inside the real gap, above all where HSE06's is too narrow. Another functional's values are for the same charges, from its own valence band, and may lie outside its own gap. They're left out where no such state was obtained in it, or its lowest isn't counted. A state isn't counted if a carrier has over 30% of its weight spread on the far half of the atoms, so shallow, hydrogen-like levels are missing, and such a donor or acceptor shows as charged across the gap. Nor is one in which the host breaks down at an extreme charge, by joining its anions with more holes than the parts bring or by further atoms leaving their sites, though most that have a milder charge's shape do count, as do most pairs with v_O at +2. Such states weren't searched in full. A state's energy is its cell's less the perfect cell's, with its electrons exchanged at the valence band's top and no reservoir for its atoms. Its nearest atoms are in Å from its middle. An atom's moment is the spin in its share of the cell, which can be a neighbour's dangling bond's. A small v is a vacancy.", "notes_with_values_in_HSE06_unless_they_name_another_method": ["Some of these results are doubtful; see the notes after them."], "band_gap_eV": {"HSE06": 2.03, "r2SCAN": 0.79}, "stable_charges_in_HSE06": [1, 0, -1], "charge_transition_levels": [{"transition": "(+1/0)", "above_valence_band_eV": {"HSE06": 1.57, "r2SCAN": 0.6, "r2SCAN_in_the_large_cell": 0.62}, "below_conduction_band_in_HSE06_eV": 0.46}, {"transition": "(0/-1)", "above_valence_band_eV": {"HSE06": 1.83, "r2SCAN": 0.83, "r2SCAN_in_the_large_cell": 0.82}, "below_conduction_band_in_HSE06_eV": 0.2}], "states": [{"method": "HSE06", "charge": 1, "stable_for_fermi_levels_eV": [0.0, 1.57], "net_spin_μB": 0, "structure": "One Mg lies between the sites, with 4 O at 1.95 to 2.13 Å. A 2-fold site of Cu is empty, 1.18 Å from the Mg. Of the host's other atoms, these have drawn together: Cu–Cu from 3.00 to 2.52 Å and Cu–Cu from 3.00 to 2.33 Å.", "energy_eV": {"HSE06": 4697.663}, "of_which_Kumagai_Oba_correction_eV": 0.15, "nearest_atoms": ["Mg 0.01 0.42 -0.41", "O 1.01 -1.23 -0.61", "O -1.02 0.61 1.23", "O 0.96 2.32 -0.56", "O -0.96 0.59 -2.31", "Cu -0.02 2.37 -2.31"]}, {"method": "HSE06", "charge": 0, "stable_for_fermi_levels_eV": [1.57, 1.83], "net_spin_μB": 1, "structure": "One Mg lies between the sites, with 4 O at 1.95 to 2.10 Å. A 2-fold site of Cu is empty, 1.17 Å from the Mg. Of the host's other atoms, these have drawn together: Cu–Cu from 3.00 to 2.49 Å, Cu–Cu from 3.00 to 2.50 Å and Cu–Cu from 3.00 to 2.37 Å. Its largest moments, in μB, are 0.12 on Cu.", "energy_eV": {"HSE06": 4699.229}, "of_which_Kumagai_Oba_correction_eV": 0, "nearest_atoms": ["Mg -0.41 0.00 0.41", "O 1.25 -1.01 0.60", "O -0.61 1.05 -1.23", "O -2.25 -1.00 0.49", "O -0.54 0.97 2.27", "Cu -2.42 0.06 2.24"], "next_state_found": {"method": "HSE06", "higher_by_eV": {"HSE06": 0.1}, "net_spin_μB": 1, "structure": "One Mg lies on a 2-fold site of Cu, with 2 O at 1.90 Å. Its largest moments, in μB, are 0.15 on Mg."}}, {"method": "HSE06", "charge": -1, "stable_for_fermi_levels_eV": [1.83, 2.03], "net_spin_μB": 0, "structure": "One O lies between the sites, with 3 Cu at 1.81 to 2.02 Å and 1 Mg at 1.89 Å. One Mg lies 0.86 Å from a 2-fold site of Cu, with 4 O at 1.89 to 2.20 Å. A 4-fold site of O is empty, 1.35 Å from the O and 2.89 Å from the Mg. Those two atoms are 1.89 Å apart. Of the host's other atoms, these have drawn together: Cu–Cu from 3.00 to 2.37 Å, Cu–Cu from 3.00 to 2.52 Å and Cu–Cu from 3.00 to 2.42 Å.", "energy_eV": {"HSE06": 4701.055}, "of_which_Kumagai_Oba_correction_eV": 0.228, "nearest_atoms": ["O -0.01 -0.31 -0.42", "Mg -0.61 1.44 -0.03", "Cu 0.12 -0.73 1.55", "Cu 1.97 -0.45 -0.13", "Cu -0.71 -1.92 -0.86", "O 0.57 2.91 0.42", "O -1.76 1.33 -1.61", "Cu 2.04 -2.12 1.63", "O -1.28 0.96 2.01", "Cu -0.67 0.15 -2.66"], "next_state_found": {"method": "HSE06", "higher_by_eV": {"HSE06": 0.11}, "net_spin_μB": 0, "structure": "One Cu lies between the sites, with 1 O at 1.89 Å and 4 Cu at 2.34 to 2.50 Å. One O lies between the sites, with 4 Cu at 1.89 to 2.27 Å and 1 Mg at 1.94 Å. One Mg lies between the sites, with 4 O at 1.94 to 2.11 Å. A 2-fold site of Cu is empty, 1.18 Å from the Cu, 1.28 Å from the O and 1.78 Å from the Mg. A 4-fold site of O is empty, 1.22 Å from the Cu, 1.74 Å from the O and 2.77 Å from the Mg. A 2-fold site of Cu is empty, 3.68 Å from the Cu, 3.04 Å from the O and 1.33 Å from the Mg. Of the host's other atoms, these have drawn together: Cu–Cu from 3.00 to 2.48 Å and Cu–Cu from 3.00 to 2.42 Å."}}], "search": {"charges_tried": [-3, -2, -1, 0, 1], "r2SCAN_relaxations_in_the_small_cell": 309, "r2SCAN_relaxations_in_the_main_cell": 26, "HSE06_relaxations": 14}, "host_crystal": {"lattice": "relaxed in r²SCAN", "primitive_cell_Å": ["4.2457 0.0000 0.0000", "0.0000 4.2457 0.0000", "0.0000 0.0000 4.2457"], "atoms_Å": ["Cu 0.0000 0.0000 0.0000", "Cu 0.0000 2.1228 2.1228", "Cu 2.1228 2.1228 0.0000", "Cu 2.1228 0.0000 2.1228", "O 1.0614 1.0614 1.0614", "O 3.1842 3.1842 3.1842"], "static_permittivity_in_r2SCAN_xx_yy_zz": [9.2, 9.2, 9.2], "supercells": {"small": {"atoms": 72, "nearest_image_Å": 10.4}, "main": {"atoms": 120, "nearest_image_Å": 12.7, "matrix": [[-2, 1, 2], [2, -2, 1], [2, 1, 2]], "k_point": [0.23, -0.23, 0.25]}, "large": {"atoms": 240, "nearest_image_Å": 15.9}}}, "notes_on_the_results": {"notes_with_values_in_HSE06_unless_they_name_another_method": ["Mg_Cu(-1) has more of the host's atoms off their sites than at +1, so its further carriers may be held by the rearranged host as much as by the defect."]}, "run_times": ["search of many r²SCAN relaxations, four at a time, in the small cell, 5 runs (72 atoms): 1,131 to 1,795 s each on 16 vCPUs (AMD EPYC).", "r²SCAN relaxation, in the main cell, 27 runs: 57 to 316 s each on 8 vCPUs (AMD EPYC).", "HSE06 band edges, in the primitive cell (6 atoms): 10 s on 32 vCPUs (AMD EPYC).", "r²SCAN band edges, in the primitive cell, 2 runs (6 atoms): 4 to 7 s each on 32 vCPUs (AMD EPYC).", "HSE06 relaxation, in the main cell, 15 runs: 5 to 16 s each on one H100.", "r²SCAN relaxation, in the large cell, 4 runs: 5 to 10 s each on one H100."]}